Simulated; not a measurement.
{"formula": "ScMg4Pd15", "space_group": "P4/mmm", "property": "electric field gradients and quadrupole couplings", "method": {"name": "r²SCAN", "program": "our DFT code", "known_error": "In our tests on 74 crystals, 83 quadrupole couplings of various elements lay typically 10% from the measured ones, and within 25% four times in five, though small ones can be far off."}, "notes": ["The gradients are for atoms at rest. Vzz is the tensor's principal value of largest size. A coupling is the size of eQVzz/h, for the isotope's tabulated quadrupole moment Q (Stone, IAEA, INDC(NDS)-0833, 2021). A site's number counts its element's sites in the structure's order."], "caution": "Some of these results are doubtful; see the notes after them.", "structure": {"cell": {"a": 3.949, "c": 19.638}, "sites": [["Sc", "1a", 0, 0, 0], ["Mg", "2g", 0, 0, 0.202], ["Mg", "2g", 0, 0, 0.4003], ["Pd", "1c", 0.5, 0.5, 0], ["Pd", "2e", 0, 0.5, 0.5], ["Pd", "2h", 0.5, 0.5, 0.2014], ["Pd", "2h", 0.5, 0.5, 0.401], ["Pd", "4i", 0, 0.5, 0.1015], ["Pd", "4i", 0, 0.5, 0.3012]], "relaxed_in": "r²SCAN", "starting_structure": "a calculated one from the Alexandria database"}, "values": {"sites": {"Sc": {"Vzz_1e21_V_per_m2": -0.24, "asymmetry": 0.0, "Vzz_axis": "along c", "isotope": "45Sc", "quadrupole_coupling_size_MHz": 1.26, "highest_NQR_line_MHz": 0.269}, "Mg1": {"Vzz_1e21_V_per_m2": 0.01}, "Mg2": {"Vzz_1e21_V_per_m2": -0.02}, "Pd1": {"Vzz_1e21_V_per_m2": -9.36, "asymmetry": 0.0, "isotope": "105Pd", "quadrupole_coupling_size_MHz": 149, "highest_NQR_line_MHz": 44.8}, "Pd2": {"Vzz_1e21_V_per_m2": -4.5, "asymmetry": 0.21, "isotope": "105Pd", "quadrupole_coupling_size_MHz": 71.8, "highest_NQR_line_MHz": 21.4}, "Pd3": {"Vzz_1e21_V_per_m2": -3.78, "asymmetry": 0.0, "isotope": "105Pd", "quadrupole_coupling_size_MHz": 60.4, "highest_NQR_line_MHz": 18.1}, "Pd4": {"Vzz_1e21_V_per_m2": -3.77, "asymmetry": 0.0, "isotope": "105Pd", "quadrupole_coupling_size_MHz": 60.2, "highest_NQR_line_MHz": 18.1}, "Pd5": {"Vzz_1e21_V_per_m2": -6.06, "asymmetry": 0.13, "isotope": "105Pd", "quadrupole_coupling_size_MHz": 96.7, "highest_NQR_line_MHz": 28.9}, "Pd6": {"Vzz_1e21_V_per_m2": -4.17, "asymmetry": 0.07, "isotope": "105Pd", "quadrupole_coupling_size_MHz": 66.6, "highest_NQR_line_MHz": 20.0}}}, "ground_state": {"method": "r²SCAN", "program": "our DFT code", "energy_above_hull_meV_per_atom": 8, "magnetic_order": "none"}, "notes_on_the_results": {"notes": ["At Sc, a coarser mesh of k-points changes the gradient by 11%.", "The gradient at Pd1, Pd2, Pd3, Pd4, Pd5 and Pd6 is what is left of large parts that cancel. In our repeats of gradients over 0.3 × 10²¹ V/m² that passed our other checks, our DFT code's and VASP's sizes differed by over a quarter at 3 of 36 sites of Pd and 12 of 55 of Pt.", "At Mg1, Mg2, Pd1, Pd2, Pd3, Pd4, Pd5 and Pd6, a coarser mesh of k-points may change the gradient by up to a quarter, or by 0.04 × 10²¹ V/m² where it is small.", "At Mg1 the asymmetry comes out as 0.00, and 25Mg's coupling and highest NQR line as 0.059 and 0.018 MHz. Only Vzz is given as a value, and it shows only that the gradient is near zero, since in a metal so small a one may be mostly the k-mesh's noise.", "At Mg2 the asymmetry comes out as 0.00, and 25Mg's coupling and highest NQR line as 0.078 and 0.024 MHz. Only Vzz is given as a value, and it shows only that the gradient is near zero, since in a metal so small a one may be mostly the k-mesh's noise."]}, "run_times": {"this_property": ["Our DFT code, r²SCAN single point with electric field gradients, 2 runs (20 atoms): 26 s (324 k-points) and 32 s (676 k-points) on 16 vCPUs."]}}